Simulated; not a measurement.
{"formula": "CuGa", "space_group": "C2/m", "property": "relaxed structure and formation energy", "method": {"name": "r²SCAN", "program": "dft", "known_error": "On alloys and other crystals with few anions or none in our tests, it missed measured formation enthalpies by 0.05 eV per atom and volumes by 1.5% on average. Its competing phases and elements may have used any of our builds. Put on one zero, their energies agreed within 0.13 meV per atom in nine of ten, but about one magnetic run in fifty ended in another state."}, "notes": ["A learned potential took the relaxation's first steps, and DFT finished it. No distortion of lower symmetry was looked for, except any that an order of spins or orbitals brings, so the crystal may be unstable against one.", "The hull is built from a list of measured and predicted phases of these elements, in the same method. Most of those were relaxed by a learned potential and then loosely by DFT, which in a few left the potential's cell as it was.", "In our tests the cohesive energies of 22 transition metals missed by 0.4 eV per atom on average, and a compound carries its elements' errors in proportion.", "The states at the Fermi level are averaged over about 0.1 eV.", "A label such as Cu1 counts that element's sites, in the structure's order.", "The formation energy is relative to fcc Cu and α-Ga."], "structure": {"cell": {"a": 11.991, "b": 4.075, "c": 6.929, "beta": 124.82}, "sites": [["Cu", "2a", 0, 0, 0], ["Cu", "4i", 0.112, 0, 0.7761], ["Cu", "4i", 0.2561, 0, 0.2385], ["Ga", "2d", 0, 0.5, 0.5], ["Ga", "4i", 0.1559, 0, 0.4611], ["Ga", "4i", 0.3804, 0, 1]], "relaxed_in": "r²SCAN", "before_relaxation": {"source": "a calculated one from the Open Quantum Materials Database", "space_group": "C2/m", "cell": {"a": 12.116, "b": 4.146, "c": 7, "beta": 124.73}, "sites": [["Cu", "2a", 0, 0, 0], ["Cu", "4i", 0.1129, 0, 0.7775], ["Cu", "4i", 0.2564, 0, 0.2364], ["Ga", "2d", 0, 0.5, 0.5], ["Ga", "4i", 0.1554, 0, 0.4589], ["Ga", "4i", 0.3802, 0, 0.9973]]}}, "values": {"formation_energy_eV_per_atom": -0.105, "energy_above_hull_meV_per_atom": 11, "cohesive_energy_eV_per_atom": 3.47, "band_gap_eV": 0.0, "states_at_fermi_level_per_eV_per_atom": 0.23, "unenhanced_sommerfeld_coefficient_mJ_per_K2_per_mol_of_atoms": 0.55, "density_g_per_cm3": 7.96, "volume_Å3_per_atom": 13.9, "magnetic_order": "none", "dimensions_of_bonding": 3, "is_polar": false, "nearest_neighbours_Å": {"Cu–Ga": 2.4}, "neighbours": {"Cu1": "6 Ga (4 at 2.49 and 2 at 2.62 Å) and 4 Cu (2 at 2.52 and 2 at 2.57 Å)", "Cu2": "7 Ga at 2.52 to 2.66 Å and 4 Cu (1 at 2.57, 2 at 2.62 and 1 at 2.63 Å)", "Cu3": "7 Ga at 2.40 to 2.79 Å and 4 Cu (1 at 2.52, 2 at 2.62 and 1 at 2.63 Å)", "Ga1": "6 Cu (2 at 2.40 and 4 at 2.58 Å) and 6 Ga (4 at 2.88 and 2 at 2.90 Å)", "Ga2": "6 Cu at 2.44 to 2.66 Å and 5 Ga (2 at 2.85, 2 at 2.88 and 1 at 3.12 Å)", "Ga3": "8 Cu at 2.49 to 2.79 Å and 3 Ga (1 at 2.87, 1 at 2.90 and 1 at 3.12 Å)"}, "lowest_mixture_of_other_formulas": [{"formula": "Cu10Ga7", "space_group": "C2/m", "share_of_atoms": 0.654, "formation_energy_eV_per_atom": -0.121, "structure_is_by_analogy": true}, {"formula": "CuGa2", "space_group": "Fm-3m", "share_of_atoms": 0.346, "formation_energy_eV_per_atom": -0.099, "structure_is_by_analogy": true}], "energy_above_that_mixture_meV_per_atom": 8}, "notes_on_the_results": {"notes": ["The crystal lies 11 meV per atom above another structure of this formula, one from our own calculations in space group C2/m too but with its atoms arranged differently. That structure has a formation energy of −0.116 eV per atom and 14.1 Å³ per atom, and is listed with 8 atoms in its primitive cell. On its own mesh of k-points, that structure's gap is zero in r²SCAN.", "The CuGa₂ in the mixture lies 21 meV per atom below a measured form, which is in space group P4/mmm (COD 1524302).", "The relaxed crystal is itself among the listed phases, one built by analogy.", "No lower state came from starting with parallel spins."]}, "run_times": {"relaxation_and_ground_state": ["The learned potential PET-MAD, first guess at the structure, which DFT may not use (10 atoms): 14 s on 4 vCPUs (AMD EPYC).", "r²SCAN single point, 2 runs (10 atoms): 11 s (72 k-points, spin-polarised) and 12 s (240 k-points, light settings) on 4 vCPUs (AMD EPYC).", "r²SCAN single point, 3 runs (10 atoms): from 8 s (240 k-points, spin-polarised, light settings) to 10 s (576 k-points) on 16 vCPUs, summing to 27 s.", "r²SCAN relaxation, 2 runs (10 atoms): 19 s (288 k-points, 7 steps) and 22 s (576 k-points, 6 steps) on 16 vCPUs (AMD EPYC).", "r²SCAN single point with band energies (10 atoms, 320 k-points, bands at 418 k-points): 11 s on 16 vCPUs (AMD EPYC).", "Together these used 24 vCPU-minutes."]}}